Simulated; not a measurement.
{"material": "amorphous Zr₃₁Hf₂₈Ta₂₃Ti₁₈ oxide", "nominal_atomic_percent": {"Hf": 8.99, "O": 67.9, "Ta": 7.38, "Ti": 5.78, "Zr": 9.95}, "how_its_cells_were_made": "The learned potential PET-MAD-S 1.6 cooled 6 melts of about 100 atoms (starting temperature 4200 to 4500 K) at 92 to 290 K/ps, with its pressure corrected to DFT's, to 45% of their starting temperature, and then to 300 K in a few ps. VASP, in r²SCAN+rVV10 without spin, then relaxed each glass's atoms and volume at 0 K. Springs kept the hot anions from pairing. So fast a quench leaves more disorder than a real glass has, and the composition may really crystallise or unmix.", "cell": "Number 3 of 6. One cell's values scatter about the glass's.", "atoms_in_the_cell": {"Hf": 9, "O": 65, "Ta": 6, "Ti": 6, "Zr": 10}, "structure": {"method": "A learned potential's quench, last relaxed in r²SCAN+rVV10 by our DFT code.", "cubic_cell_side_angstrom": 10.707, "positions_angstrom": {"Hf": [[6.65, 10.11, 5.51], [0.54, 4.53, 1.2], [3.21, 1.9, 0.16], [3.8, 3.83, 2.86], [0.04, 1.53, 1.9], [9.81, 7.38, 2.63], [2.63, 9.42, 6.11], [2.2, 1.21, 4.49], [4.11, 8.74, 10.57]], "O": [[8.34, 7.17, 9.74], [0.24, 6.11, 3.96], [4.1, 3.54, 0.86], [3.65, 1.64, 2.44], [8.06, 4.41, 8.74], [3.0, 4.84, 9.49], [6.46, 0.41, 3.59], [1.43, 2.7, 0.86], [8.82, 2.77, 6.84], [0.91, 2.56, 5.79], [9.84, 3.92, 10.43], [6.87, 8.53, 4.22], [0.93, 8.42, 6.97], [6.97, 6.77, 1.06], [7.41, 1.99, 9.21], [1.04, 6.54, 9.01], [8.61, 10.45, 5.63], [1.0, 7.77, 2.09], [4.92, 2.13, 9.54], [5.55, 6.37, 4.5], [0.92, 10.58, 5.58], [5.26, 5.31, 2.29], [7.54, 3.54, 1.83], [7.61, 2.72, 4.15], [5.16, 3.65, 4.4], [10.04, 1.36, 8.91], [9.3, 6.93, 6.19], [5.93, 9.09, 1.1], [6.23, 1.12, 1.25], [9.23, 0.89, 3.3], [6.12, 4.71, 10.23], [0.96, 0.4, 3.2], [2.24, 1.72, 9.13], [2.15, 8.7, 10.54], [3.06, 8.93, 8.15], [3.01, 5.34, 4.36], [4.19, 8.66, 3.01], [10.59, 3.58, 2.79], [10.1, 8.61, 4.28], [4.65, 9.03, 6.15], [4.06, 0.04, 0.4], [2.22, 3.06, 3.77], [0.46, 0.2, 0.5], [3.48, 6.47, 7.15], [2.1, 8.0, 4.79], [7.3, 4.82, 5.51], [3.97, 7.17, 1.21], [2.34, 5.23, 1.85], [5.95, 6.4, 7.07], [0.6, 3.73, 8.14], [7.9, 10.11, 10.08], [3.08, 3.89, 6.93], [10.36, 9.28, 9.27], [9.74, 5.9, 1.23], [5.46, 9.51, 9.06], [2.89, 0.95, 6.58], [1.0, 5.62, 6.34], [5.77, 3.68, 7.19], [3.65, 10.61, 4.42], [6.91, 8.63, 6.97], [8.92, 1.38, 0.93], [8.91, 8.74, 1.46], [6.32, 1.23, 6.3], [8.02, 6.38, 3.49], [4.72, 7.11, 9.47]], "Ta": [[7.66, 1.68, 2.4], [2.04, 2.4, 7.41], [7.18, 2.87, 6.01], [5.13, 8.04, 7.72], [1.24, 8.38, 8.94], [9.58, 3.15, 8.65]], "Ti": [[10.07, 10.4, 4.6], [6.23, 3.36, 8.97], [0.26, 7.25, 5.65], [2.18, 5.45, 7.97], [7.68, 8.39, 0.22], [9.74, 0.06, 10.15]], "Zr": [[4.67, 5.16, 5.89], [8.16, 5.41, 10.59], [1.06, 4.4, 4.69], [2.56, 7.16, 2.99], [4.33, 5.46, 0.16], [4.74, 10.65, 2.6], [7.4, 6.99, 5.62], [5.85, 7.47, 2.67], [6.17, 0.5, 10.03], [6.92, 4.65, 3.45]]}}, "density": {"method": "The volume that VASP's r²SCAN+rVV10 gave after the learned potential's quench.", "known_error": "It was 4% from the measured density (root mean square) in 45 oxide glasses and dense films.", "g_per_cm3": 6.67}, "thermal_conductivity": {"method": "Calculated by the harmonic theory of Allen and Feldman, in r²SCAN+rVV10 without spin, by our plane-wave PAW DFT code. That relaxed the cell's atoms again at its volume, to 0.003 eV/Å, and found its force constants by perturbation theory, at 500 eV and Γ. They were interpolated to 4×4×4 wavevectors, with the long-ranged forces of the Born charges. A mode's diffusivity sums its couplings to the others by the heat flux, and we gave that sum's delta function a Gaussian's standard deviation of 1.2 meV, which is four spacings of the lower half of the modes. The modes have Bose–Einstein statistics, and the structure is frozen at every temperature. Anharmonicity, the long free paths of sound waves, any electrons' heat and a film's interfaces are left out.", "known_error": "It usually reads low, and it failed its check on films. For about 55 bulk oxide glasses at room temperature, it gave a median 0.8 of the measured value, and 0.65 to 1.1 for eight in ten. About a quarter of those were measured as diffusivities, which we multiplied by our own heat capacities. For 19 oxide and nitride films the median was 0.8 too, but that range was 0.5 to 1.6, and it predicted the changes between one laboratory's films no better than assuming none. In–Zn and In–Ga–Zn oxides read 0.45 to 0.75, and no oxide of Hf or Zr could be checked. Other temperatures are nearly unchecked, and the cold values can be much lower still, as Si₃N₄'s was at 100 K.", "at_300_k_w_per_m_k": 0.792, "along_x_y_and_z_at_300_k_w_per_m_k": [0.74, 0.846, 0.79], "by_temperature_w_per_m_k": {"100 K": 0.383, "150 K": 0.533, "200 K": 0.646, "250 K": 0.73, "300 K": 0.792, "400 K": 0.871, "500 K": 0.915, "600 K": 0.943}}, "dielectric_response": {"method": "Perturbation theory in r²SCAN+rVV10 by our DFT code, on a shifted 2×2×2 mesh, with the ions' part from the harmonic modes at Γ. One soft mode can dominate that part in a cell.", "known_error": "These weren't themselves checked against measurements. In 356 oxide cells both constants were a median 2% above those of a method in VASP, whose static constant erred by about 25% against measured oxides. That one was 1.6 to 1.8 times too high for five of nine films with much La or Zr, and only 0.4 to 0.6 of the four highest measured constants, those of Nb₂O₅, SrTa₂O₆, LaLuO₃ and a bismuth borate.", "electronic_dielectric_constant": 4.52, "static_dielectric_constant": 19.2, "mean_born_charges_e": {"Hf": 5.08, "O": -2.48, "Ta": 5.93, "Ti": 4.87, "Zr": 5.06}}, "notes_on_the_results": {"remarks": ["1 of the 6 melts showed Bragg peaks at first, and ended amorphous only when cooled again, faster."]}, "run_times": ["r²SCAN+rVV10 relaxation, perturbation theory with a field and Allen–Feldman sums in our DFT code (96 atoms): 534 s on 16 vCPUs (AMD EPYC)."]}